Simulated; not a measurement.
{"material": "Ta on BAs(110)", "family": "semiconductors under one contact", "design": {"semiconductor": "BAs", "face": "(110)", "contact": "Ta"}, "name": "Ta on BAs(110)", "semiconductor": "BAs", "semiconductor_face": "(110)", "contact": "Ta", "contact_structure": "bcc", "contact_space_group": "Im-3m", "spin": "none, so any magnetic order is left out", "terminating_element": null, "segregated_element": null, "method": "Periodic cells of alternating semiconductor and contact, each with two interfaces and its own orientation of the contact, which takes the strain. The learned potential PET-MAD chose each cell's endings and arrangement. Our DFT code then relaxed all but the semiconductor's middle in r²SCAN (PAW, 480 eV). A barrier joins r²SCAN's Fermi level to the bulk's HSE06 band edges through the electrostatic potential in that middle, with spin–orbit coupling in the valence edge. It and the interface energy are means of the cell's two interfaces. The interface energy is against the bulk semiconductor and the strained contact, whose strain energy is the learned potential's, at the chemical potentials given, which are in the middle of any range that is left free, and against the pure element for any added atoms. That with no reservoir has each cell at the potentials that favour it least, of those that the two crystals allow. A relaxation has settled once its forces are under 0.12 eV/Å and the next step promises under 0.03 eV, or once they are under 0.35 eV/Å and two steps have gained under 0.03 eV.", "check_against_measurements": {"summary": "The calculated electron barriers were compared with 84 published values, for cleanly laid metals and a few silicides on 16 semiconductors, and their difference between two semiconductors under one contact was 0.42 eV off (root mean square), or 0.38 eV without two partly finished cases. Diamond, SiC, GaN and ZnO were then set aside, as their barriers had been 0.6 to 1.2 eV off in separate checks of changing the contact, and on the other eleven it was 0.30 eV off, against 0.58 eV for predicting none, with barriers that were 0.16 eV too low on average, and nearly 0.4 eV on ZnS, ZnTe and CdTe. The difference between two contacts on one III–V crystal was worse than predicting none, and so was that between two nitrides or other such compounds on Si or Ge. On Ge, counting a later comparison, six of the seven contacts that were calculated under 0.35 eV measure 0.49 to 0.60. The ordered alloys, InAs, GaSb, AlSb, AlP, BP, BAs, BeTe, CdSe, the polar faces of CdS, compound contacts on any of these but Si and Ge, hole barriers, interface energies and the effect of changing the face are unchecked.", "properties": {"electron barrier": {"bar": "missed, with an error in a change of 0.42 eV, against a bar of 0.40 and 1.50 for predicting no change, once two partly finished cases are counted", "least_change_taken_as_resolved": "0.45 eV"}}, "failed": {"a barrier's change between two contacts on one III–V crystal": "an error in a change of 0.22 eV, against a bar of 0.40 and 0.17 for predicting no change", "a barrier's change between two nitrides or other such compounds on Si or Ge": "an error in a change of 0.36 eV, against a bar of 0.40 and 0.26 for predicting no change"}}, "notes": ["arsenic's chemical potential is against its layers as r²SCAN relaxed them, which lie much further apart than in grey arsenic", "every interface is clean and at 0 K; the search lets the outer 3 to 4 Å of each crystal mix, which for a reactive metal can take up most or all of the contact, as that may be only 11 Å thick", "the search is short and can miss the lowest arrangement, and the barriers have no image lowering or band bending", "the k-mesh is shifted to leave out the zone's centre, so states at a band's very edge aren't sampled; a negative barrier means that the Fermi level lies in the band, and its size is rough", "VASP supplied the band edges' small steps from the k-mesh to the true extrema, and the spin–orbit shift"], "electron_barrier_eV": 1.02, "hole_barrier_eV": 0.74, "hse06_band_gap_eV": 1.76, "interface_energy_J_per_m2": 0.68, "interface_energy_with_no_reservoir_J_per_m2": 0.7, "values_are": "means over the cells", "cells_without_a_result": 0, "barrier_standard_error_eV": 0.1, "barrier_standard_error_is": "from the 0.14 eV by which such a contact's cells usually scatter", "chemical_potentials_against_the_elements_eV": {"B": -0.1, "As": -0.1, "Ta": 0.0}, "cells": [{"contact_face": "(110)", "contact_strains_percent": [2.4, 2.4], "area_angstrom2": 32.4, "formula": "As22B22Ta24", "electron_barrier_eV": 0.92, "hole_barrier_eV": 0.84, "interface_energy_J_per_m2": 0.63, "k_mesh": [6, 6, 1], "largest_force_eV_per_angstrom": 0.029, "relaxation_settled": true, "thickest_mixed_layer_angstrom": 0.0, "contact_atoms": 24, "contact_atoms_over_3.6_angstrom_from_the_semiconductors": 16, "structure_from_the_learned_potential": {"lattice_angstrom": [[3.384, 4.786, 0.0], [-3.384, 4.786, 0.0], [-1.703, 0.01, 32.225]], "species": ["Ta", "Ta", "Ta", "Ta", "Ta", "Ta", "Ta", "Ta", "B", "B", "As", "As", "As", "As", "B", "B", "B", "As", "B", "As", "B", "As", "B", "As", "B", "As", "B", "As", "B", "As", "B", "As", "B", "As", "B", "As", "B", "As", "B", "As", "B", "As", "B", "As", "B", "B", "As", "As", "As", "As", "B", "B", "Ta", "Ta", "Ta", "Ta", "Ta", "Ta", "Ta", "Ta", "Ta", "Ta", "Ta", "Ta", "Ta", "Ta", "Ta", "Ta"], "cartesian_positions_angstrom": [[-1.686, 5.964, -12.73], [1.698, 5.964, -12.73], [0.006, 3.582, -12.588], [0.006, 8.369, -12.588], [0.007, 5.993, -10.518], [0.007, 1.207, -10.518], [1.701, 3.62, -10.274], [-1.684, 3.62, -10.274], [0.006, 9.438, -8.567], [0.006, 4.652, -8.567], [1.7, 6.073, -8.484], [-1.685, 6.073, -8.484], [0.003, 8.392, -6.788], [0.003, 3.606, -6.788], [-1.689, 2.411, -6.725], [1.696, 2.411, -6.725], [-3.383, 4.796, -5.075], [-1.691, 5.985, -5.063], [0.001, 4.796, -5.075], [1.694, 5.985, -5.064], [-1.692, 7.18, -3.384], [0.0, 8.376, -3.384], [-1.692, 2.393, -3.384], [0.0, 3.59, -3.384], [-3.384, 4.786, -1.692], [-1.692, 5.983, -1.692], [0.0, 4.786, -1.692], [1.692, 5.983, -1.692], [1.692, 2.393, 0.0], [0.0, 8.376, 0.0], [-1.692, 2.393, 0.0], [0.0, 3.59, 0.0], [-3.384, 4.786, 1.692], [-1.692, 5.983, 1.692], [0.0, 4.786, 1.692], [1.692, 5.983, 1.692], [-1.692, 7.18, 3.384], [0.0, 8.376, 3.384], [-1.692, 2.393, 3.384], [0.0, 3.59, 3.384], [-3.387, 4.793, 5.076], [-1.694, 5.982, 5.062], [-0.002, 4.793, 5.076], [1.69, 5.983, 5.063], [1.691, 2.408, 6.725], [-1.693, 2.409, 6.725], [-0.001, 3.601, 6.788], [-0.001, 8.387, 6.788], [1.69, 6.067, 8.483], [-1.694, 6.067, 8.483], [-0.002, 9.44, 8.562], [-0.002, 4.654, 8.562], [-1.695, 3.611, 10.274], [1.69, 3.611, 10.274], [-0.005, 5.987, 10.52], [-0.005, 1.201, 10.52], [-0.003, 3.583, 12.592], [-0.003, 8.369, 12.592], [1.689, 5.967, 12.734], [-1.696, 5.967, 12.734], [-1.696, 3.569, 14.949], [-0.004, 5.962, 14.977], [-0.004, 1.175, 14.977], [1.689, 3.569, 14.949], [-0.003, 8.358, 17.28], [-1.696, 5.963, 17.252], [1.688, 5.963, 17.252], [-0.003, 3.571, 17.28]]}, "structure_relaxed_in_r2scan": {"lattice_angstrom": [[3.384, 4.786, 0.0], [-3.384, 4.786, 0.0], [-1.69, 0.002, 32.372]], "species": ["Ta", "Ta", "Ta", "Ta", "Ta", "Ta", "Ta", "Ta", "B", "B", "As", "As", "As", "As", "B", "B", "B", "As", "B", "As", "B", "As", "B", "As", "B", "As", "B", "As", "B", "As", "B", "As", "B", "As", "B", "As", "B", "As", "B", "As", "B", "As", "B", "As", "B", "B", "As", "As", "As", "As", "B", "B", "Ta", "Ta", "Ta", "Ta", "Ta", "Ta", "Ta", "Ta", "Ta", "Ta", "Ta", "Ta", "Ta", "Ta", "Ta", "Ta"], "cartesian_positions_angstrom": [[-1.693, 5.949, -12.747], [1.691, 5.949, -12.747], [-0.001, 3.55, -12.632], [-0.001, 8.337, -12.632], [-0.001, 5.946, -10.498], [-0.001, 1.16, -10.498], [1.691, 3.546, -10.338], [-1.693, 3.546, -10.338], [-0.002, 9.431, -8.552], [-0.002, 4.645, -8.552], [1.69, 6.038, -8.46], [-1.694, 6.038, -8.46], [-0.004, 8.374, -6.777], [-0.004, 3.588, -6.776], [-1.696, 2.398, -6.721], [1.688, 2.398, -6.72], [-3.387, 4.786, -5.077], [-1.694, 5.979, -5.059], [-0.002, 4.786, -5.077], [1.69, 5.98, -5.06], [-1.692, 7.18, -3.384], [0.0, 8.376, -3.384], [-1.692, 2.393, -3.384], [0.0, 3.59, -3.384], [-3.384, 4.786, -1.692], [-1.692, 5.983, -1.692], [0.0, 4.786, -1.692], [1.692, 5.983, -1.692], [1.692, 2.393, 0.0], [0.0, 8.376, 0.0], [-1.692, 2.393, 0.0], [0.0, 3.59, 0.0], [-3.384, 4.786, 1.692], [-1.692, 5.983, 1.692], [0.0, 4.786, 1.692], [1.692, 5.983, 1.692], [-1.692, 7.18, 3.384], [0.0, 8.376, 3.384], [-1.692, 2.393, 3.384], [0.0, 3.59, 3.384], [-3.389, 4.786, 5.077], [-1.696, 5.981, 5.06], [-0.003, 4.787, 5.076], [1.689, 5.982, 5.061], [1.692, 2.399, 6.722], [-1.692, 2.4, 6.722], [0.001, 3.59, 6.777], [-0.0, 8.376, 6.778], [1.692, 6.04, 8.462], [-1.692, 6.041, 8.462], [0.0, 9.433, 8.554], [0.0, 4.646, 8.554], [-1.692, 3.547, 10.34], [1.692, 3.547, 10.34], [0.0, 5.948, 10.499], [0.0, 1.161, 10.499], [0.0, 3.552, 12.632], [0.0, 8.338, 12.632], [1.692, 5.95, 12.748], [-1.692, 5.95, 12.748], [-1.692, 3.573, 15.004], [0.0, 5.97, 15.041], [0.0, 1.183, 15.041], [1.692, 3.573, 15.004], [0.001, 8.359, 17.367], [-1.691, 5.969, 17.331], [1.693, 5.969, 17.331], [0.001, 3.573, 17.367]]}}, {"contact_face": "(110)", "contact_strains_percent": [2.4, 2.4], "area_angstrom2": 48.6, "formula": "As42B44Ta36", "electron_barrier_eV": 1.11, "hole_barrier_eV": 0.65, "interface_energy_J_per_m2": 0.74, "k_mesh": [4, 4, 1], "largest_force_eV_per_angstrom": 0.115, "relaxation_settled": true, "thickest_mixed_layer_angstrom": 0.0, "contact_atoms": 36, "contact_atoms_over_3.6_angstrom_from_the_semiconductors": 24, "structure_from_the_learned_potential": {"lattice_angstrom": [[3.384, 4.786, 0.0], [-6.769, 4.786, 0.0], [-2.838, -1.603, 37.515]], "species": ["Ta", "Ta", "Ta", "Ta", "Ta", "Ta", "Ta", "Ta", "Ta", "Ta", "Ta", "Ta", "B", "B", "B", "As", "As", "B", "As", "As", "As", "B", "As", "B", "B", "B", "As", "As", "B", "B", "As", "As", "B", "B", "As", "As", "B", "B", "As", "B", "As", "B", "As", "B", "As", "B", "As", "B", "As", "B", "As", "B", "As", "B", "As", "B", "As", "B", "As", "B", "As", "B", "As", "B", "As", "B", "As", "B", "As", "B", "As", "B", "As", "B", "As", "B", "As", "B", "As", "As", "B", "B", "As", "As", "B", "B", "B", "As", "B", "As", "As", "As", "B", "As", "B", "As", "B", "B", "Ta", "Ta", "Ta", "Ta", "Ta", "Ta", "Ta", "Ta", "Ta", "Ta", "Ta", "Ta", "Ta", "Ta", "Ta", "Ta", "Ta", "Ta", "Ta", "Ta", "Ta", "Ta", "Ta", "Ta"], "cartesian_positions_angstrom": [[0.571, 4.64, -16.187], [-3.38, 8.579, -16.176], [-3.945, 2.99, -16.164], [-5.075, 6.218, -16.157], [-1.131, 2.26, -16.149], [-2.276, 5.405, -16.135], [-0.392, 0.703, -13.936], [-4.539, 4.496, -13.914], [0.031, 6.138, -13.859], [1.151, 3.163, -13.843], [-2.864, 7.004, -13.827], [-1.773, 3.825, -13.753], [1.546, 4.82, -12.369], [-3.675, 8.678, -12.298], [-0.027, 4.436, -11.984], [-1.602, 1.984, -11.99], [-4.993, 6.183, -11.991], [-3.269, 4.824, -11.954], [-1.563, 5.968, -11.776], [-3.383, 8.294, -10.247], [-3.395, 3.691, -10.137], [-5.084, 7.12, -10.092], [0.032, 3.61, -10.082], [-1.634, 7.19, -10.072], [-1.692, 2.519, -10.045], [3.373, 4.77, -8.528], [-1.684, 1.209, -8.472], [-5.092, 5.948, -8.439], [0.024, 4.82, -8.429], [-3.384, 4.814, -8.426], [-1.674, 5.996, -8.413], [-3.395, 8.367, -6.802], [-1.679, 2.397, -6.769], [1.682, 2.383, -6.768], [0.01, 3.597, -6.759], [-3.374, 3.594, -6.76], [-1.687, 7.192, -6.747], [-3.38, 4.788, -5.071], [-1.69, 5.988, -5.068], [-0.003, -0.006, -5.093], [-5.077, 5.98, -5.077], [0.003, 4.79, -5.07], [-1.688, 1.199, -5.079], [-1.692, 7.18, -3.384], [-3.384, 3.59, -3.384], [-5.077, 7.18, -3.384], [-3.384, 8.376, -3.384], [-1.692, 2.393, -3.384], [0.0, 3.59, -3.384], [-3.384, 4.786, -1.692], [-1.692, 5.983, -1.692], [-6.769, 4.786, -1.692], [-5.077, 5.983, -1.692], [0.0, 4.786, -1.692], [-1.692, 1.197, -1.692], [-1.692, 7.18, 0.0], [-3.384, 3.59, 0.0], [1.692, 2.393, 0.0], [-3.384, 8.376, 0.0], [-1.692, 2.393, 0.0], [0.0, 3.59, 0.0], [-3.384, 4.786, 1.692], [-1.692, 5.983, 1.692], [0.0, 0.0, 1.692], [-5.077, 5.983, 1.692], [0.0, 4.786, 1.692], [1.692, 5.983, 1.692], [-1.692, 7.18, 3.384], [-3.384, 3.59, 3.384], [-5.077, 7.18, 3.384], [-3.384, 8.376, 3.384], [-1.692, 2.393, 3.384], [0.0, 3.59, 3.384], [-3.376, 4.784, 5.077], [-1.687, 5.984, 5.071], [-0.0, 0.009, 5.061], [-5.072, 5.982, 5.072], [-0.013, 4.774, 5.079], [-1.706, 1.189, 5.104], [-3.373, 8.384, 6.724], [1.685, 2.416, 6.737], [-1.676, 7.208, 6.74], [-0.022, 3.55, 6.747], [-3.384, 3.596, 6.778], [-1.711, 2.371, 6.834], [-3.395, 4.905, 8.352], [-6.722, 4.792, 8.382], [-1.671, 5.997, 8.393], [-0.017, 4.723, 8.4], [-5.098, 6.078, 8.45], [1.684, 5.896, 8.554], [-3.268, 8.354, 10.083], [-4.975, 7.215, 10.268], [0.072, 3.787, 10.297], [-1.736, 6.823, 10.295], [-3.306, 4.371, 10.297], [-1.993, 1.495, 10.606], [-0.164, 7.207, 10.678], [-3.478, 6.21, 12.06], [2.196, 4.597, 12.132], [-0.552, 5.55, 12.151], [-5.055, 3.738, 12.164], [0.52, 2.093, 12.218], [-2.099, 3.092, 12.241], [-3.986, 7.788, 14.446], [-2.84, 4.642, 14.458], [-0.012, 3.814, 14.465], [-5.653, 5.374, 14.474], [-1.705, 1.392, 14.484], [-1.138, 7.025, 14.496], [-0.578, 5.419, 16.761], [-2.268, 3.03, 16.763], [-5.101, 3.81, 16.764], [2.225, 4.587, 16.757], [-3.409, 6.206, 16.762], [0.537, 2.205, 16.761], [-1.151, 7.008, 19.067], [-2.841, 4.613, 19.062], [-5.67, 5.387, 19.065], [-1.71, 1.426, 19.059], [-3.976, 7.79, 19.067], [-0.016, 3.823, 19.059]]}, "structure_relaxed_in_r2scan": {"lattice_angstrom": [[3.384, 4.786, 0.0], [-6.769, 4.786, 0.0], [-2.793, -1.582, 37.459]], "species": ["Ta", "Ta", "Ta", "Ta", "Ta", "Ta", "Ta", "Ta", "Ta", "Ta", "Ta", "Ta", "B", "B", "B", "As", "As", "B", "As", "As", "As", "B", "As", "B", "B", "B", "As", "As", "B", "B", "As", "As", "B", "B", "As", "As", "B", "B", "As", "B", "As", "B", "As", "B", "As", "B", "As", "B", "As", "B", "As", "B", "As", "B", "As", "B", "As", "B", "As", "B", "As", "B", "As", "B", "As", "B", "As", "B", "As", "B", "As", "B", "As", "B", "As", "B", "As", "B", "As", "As", "B", "B", "As", "As", "B", "B", "B", "As", "B", "As", "As", "As", "B", "As", "B", "As", "B", "B", "Ta", "Ta", "Ta", "Ta", "Ta", "Ta", "Ta", "Ta", "Ta", "Ta", "Ta", "Ta", "Ta", "Ta", "Ta", "Ta", "Ta", "Ta", "Ta", "Ta", "Ta", "Ta", "Ta", "Ta"], "cartesian_positions_angstrom": [[0.451, 4.56, -16.145], [-3.5, 8.477, -16.17], [-4.045, 2.94, -16.116], [-5.205, 6.122, -16.131], [-1.271, 2.21, -16.137], [-2.378, 5.324, -16.106], [-0.504, 0.583, -14.041], [-4.69, 4.406, -13.854], [-0.041, 6.087, -13.822], [0.963, 3.053, -13.781], [-2.976, 6.927, -13.837], [-1.904, 3.809, -13.785], [1.499, 4.778, -12.417], [-3.783, 8.567, -12.34], [-0.074, 4.473, -11.952], [-1.478, 1.991, -12.07], [-4.972, 6.162, -11.947], [-3.284, 4.768, -11.936], [-1.628, 5.967, -11.753], [-3.398, 8.29, -10.237], [-3.399, 3.653, -10.133], [-5.09, 7.137, -10.069], [0.021, 3.614, -10.062], [-1.651, 7.176, -10.072], [-1.681, 2.495, -10.078], [3.371, 4.768, -8.516], [-1.682, 1.205, -8.475], [-5.094, 5.946, -8.433], [0.021, 4.82, -8.414], [-3.385, 4.8, -8.43], [-1.68, 5.989, -8.41], [-3.393, 8.364, -6.795], [-1.679, 2.395, -6.77], [1.683, 2.38, -6.759], [0.011, 3.596, -6.75], [-3.376, 3.588, -6.758], [-1.69, 7.183, -6.745], [-3.382, 4.784, -5.072], [-1.692, 5.986, -5.063], [-0.002, -0.007, -5.09], [-5.077, 5.978, -5.071], [0.003, 4.791, -5.068], [-1.686, 1.198, -5.076], [-1.692, 7.18, -3.384], [-3.384, 3.59, -3.384], [-5.077, 7.18, -3.384], [-3.384, 8.376, -3.384], [-1.692, 2.393, -3.384], [0.0, 3.59, -3.384], [-3.384, 4.786, -1.692], [-1.692, 5.983, -1.692], [-6.769, 4.786, -1.692], [-5.077, 5.983, -1.692], [0.0, 4.786, -1.692], [-1.692, 1.197, -1.692], [-1.692, 7.18, 0.0], [-3.384, 3.59, 0.0], [1.692, 2.393, 0.0], [-3.384, 8.376, 0.0], [-1.692, 2.393, 0.0], [0.0, 3.59, 0.0], [-3.384, 4.786, 1.692], [-1.692, 5.983, 1.692], [0.0, 0.0, 1.692], [-5.077, 5.983, 1.692], [0.0, 4.786, 1.692], [1.692, 5.983, 1.692], [-1.692, 7.18, 3.384], [-3.384, 3.59, 3.384], [-5.077, 7.18, 3.384], [-3.384, 8.376, 3.384], [-1.692, 2.393, 3.384], [0.0, 3.59, 3.384], [-3.373, 4.788, 5.081], [-1.683, 5.987, 5.064], [-0.0, 0.009, 5.057], [-5.07, 5.983, 5.069], [-0.008, 4.777, 5.072], [-1.701, 1.192, 5.099], [-3.373, 8.385, 6.721], [1.693, 2.408, 6.741], [-1.672, 7.215, 6.725], [-0.015, 3.556, 6.744], [-3.373, 3.6, 6.787], [-1.704, 2.379, 6.823], [-3.367, 4.892, 8.389], [-6.727, 4.784, 8.383], [-1.666, 6.014, 8.374], [-0.008, 4.751, 8.379], [-5.089, 6.044, 8.443], [1.682, 5.905, 8.547], [-3.322, 8.362, 10.067], [-4.982, 7.164, 10.242], [0.114, 3.784, 10.258], [-1.762, 6.875, 10.262], [-3.165, 4.402, 10.386], [-2.088, 1.411, 10.647], [-0.191, 7.188, 10.727], [-3.599, 6.227, 12.093], [2.103, 4.556, 12.148], [-0.729, 5.469, 12.09], [-5.119, 3.718, 12.138], [0.386, 2.037, 12.167], [-2.194, 2.99, 12.353], [-4.07, 7.747, 14.411], [-2.951, 4.614, 14.456], [-0.118, 3.734, 14.434], [-5.727, 5.361, 14.428], [-1.797, 1.311, 14.483], [-1.234, 6.968, 14.461], [-0.652, 5.378, 16.731], [-2.335, 2.985, 16.752], [-5.158, 3.774, 16.735], [2.144, 4.544, 16.753], [-3.479, 6.17, 16.76], [0.45, 2.147, 16.719], [-1.22, 6.953, 19.022], [-2.909, 4.573, 19.042], [-5.741, 5.346, 19.014], [-1.783, 1.384, 19.035], [-4.041, 7.74, 19.045], [-0.083, 3.787, 19.019]]}}], "run_times": ["structure search with the learned potential PET-MAD, 3 runs (68 to 143 atoms): 307 to 837 s each on 16 vCPUs (AMD EPYC).", "r²SCAN relaxation in our DFT code, 2 runs (68 to 122 atoms): 56 to 129 s each on 16 vCPUs (AMD EPYC).", "r²SCAN single point in our DFT code (68 atoms): 207 s on 16 vCPUs (AMD EPYC).", "r²SCAN single point in our DFT code (122 atoms): 164 s on 16 vCPUs (Intel Xeon)."]}